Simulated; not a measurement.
{"formula": "Hf2Pd2GaSb", "space_group": "I-42d", "property": "phonon spectrum", "method": {"name": "harmonic phonons by finite displacements in r²SCAN", "program": "The DFT code for the forces and phonopy 4.13 for the interpolation, with our own scripts for the force constants and sums", "known_error": "In our tests of r²SCAN on insulators without moments, the highest optical frequency at Γ, without any longitudinal shift, was typically 1.3% from the measured one (91 crystals) and the entropy at 298 K 1.2% (62), with nine in ten within about 6 and 4%, but one soft polar mode was 30% too low."}, "notes": ["The force constants are from frozen waves at 4 distinct wavevectors, on a superlattice that is at least 12 Å across.", "The LO–TO splitting is from Born charges and ε∞ found by perturbation theory with r²SCAN.", "The optical frequencies at Γ are without the shift of the longitudinal modes.", "The sums over the modes are given whether or not the crystal survives to each temperature, and leave out anharmonicity and thermal expansion.", "An instability between the calculated wavevectors could be missed, as could a weak one to a uniform strain.", "The Debye temperature is that of a Debye spectrum with the same mean frequency, and can lie far from the usual one, which rests on the sound waves.", "The dispersion's lines are in the reciprocal axes of the conventional cell, and run from Γ up to the wave that doubles the primitive cell. A point with * is interpolated, which is least sure for the lowest branches, and can make a real mode imaginary. At ζ = 0 the longitudinal modes have their shift for that direction.", "Wavevectors q are in the reciprocal axes of the conventional cell.", "The values leave out spin–orbit coupling.", "The remaining notes are on the crystal's structure and ground state.", "In an intermetallic compound, boride, carbide or silicide of a transition metal, the gap in r²SCAN can be too wide as well as too narrow."], "values": {"has_imaginary_modes": false, "highest_frequency_cm-1": 214, "optical_frequencies_at_gamma_cm-1": [95, 95, 99, 99, 101, 112, 112, 118, 118, 126, 127, 127, 129, 129, 134, 157, 157, 157, 163, 171, 181, 181, 184, 185, 186, 186, 186, 195, 195, 197, 204, 211, 211], "highest_longitudinal_frequency_at_gamma_cm-1": 214, "frequencies_at_zone_boundary_cm-1": {"q = (1/2, 0, 1/2)": [62, 65, 73, 74, 90, 92, 99, 104, 109, 109, 115, 119, 132, 134, 137, 137, 140, 145, 146, 149, 150, 154, 160, 169, 181, 181, 186, 189, 191, 192, 198, 199, 202, 207, 209, 211], "q = (0, 0, 1)": [63, 63, 65, 65, 101, 101, 102, 102, 107, 107, 108, 108, 120, 120, 122, 122, 148, 148, 149, 149, 151, 151, 177, 177, 182, 182, 185, 185, 196, 196, 197, 197, 208, 208, 209, 209], "q = (1/2, 1/2, 0)": [72, 72, 77, 77, 79, 79, 90, 90, 119, 119, 130, 130, 137, 137, 139, 139, 144, 144, 149, 149, 154, 154, 164, 164, 179, 179, 183, 183, 193, 193, 198, 198, 202, 202, 208, 208]}, "dispersion_cm-1": {"(ζ, 0, 0)": {"ζ = 0": [0, 0, 0, 95, 95, 99, 100, 101, 112, 112, 118, 118, 126, 127, 127, 129, 129, 134, 157, 157, 158, 163, 171, 181, 182, 184, 185, 186, 187, 190, 195, 197, 204, 205, 211, 214], "ζ = 1/2*": [63, 65, 74, 74, 87, 89, 99, 100, 104, 116, 118, 119, 131, 132, 139, 141, 142, 143, 148, 148, 150, 154, 156, 170, 181, 181, 185, 189, 192, 192, 198, 198, 203, 207, 210, 211], "ζ = 1": [63, 63, 65, 65, 101, 101, 102, 102, 107, 107, 108, 108, 120, 120, 122, 122, 148, 148, 149, 149, 151, 151, 177, 177, 182, 182, 185, 185, 196, 196, 197, 197, 208, 208, 209, 209]}, "(ζ, ζ, 0)": {"ζ = 0": [0, 0, 0, 95, 95, 99, 100, 101, 112, 112, 118, 118, 126, 127, 127, 129, 129, 134, 157, 157, 158, 163, 171, 181, 182, 184, 185, 186, 187, 190, 195, 197, 204, 205, 211, 214], "ζ = 1/4*": [36, 48, 81, 86, 88, 92, 94, 104, 104, 112, 115, 116, 131, 133, 134, 137, 140, 143, 150, 153, 157, 158, 164, 175, 179, 182, 185, 186, 190, 191, 195, 199, 202, 206, 209, 211], "ζ = 1/2": [72, 72, 77, 77, 79, 79, 90, 90, 119, 119, 130, 130, 137, 137, 139, 139, 144, 144, 149, 149, 154, 154, 164, 164, 179, 179, 183, 183, 193, 193, 198, 198, 202, 202, 208, 208]}, "(0, 0, ζ)": {"ζ = 0": [0, 0, 0, 95, 95, 99, 99, 101, 112, 112, 118, 118, 126, 127, 127, 129, 129, 134, 157, 157, 162, 163, 171, 181, 181, 184, 186, 186, 187, 192, 195, 195, 197, 211, 211, 213], "ζ = 1/2*": [34, 34, 56, 88, 88, 99, 99, 105, 109, 109, 113, 114, 123, 125, 125, 130, 138, 138, 155, 155, 156, 157, 173, 175, 182, 182, 186, 186, 194, 196, 196, 198, 200, 210, 210, 212], "ζ = 1": [63, 63, 65, 65, 101, 101, 102, 102, 107, 107, 108, 108, 120, 120, 122, 122, 148, 148, 149, 149, 151, 151, 177, 177, 182, 182, 185, 185, 196, 196, 197, 197, 208, 208, 209, 209]}}, "density_of_states": {"bin_width_cm-1": 20, "percent_of_modes": [0, 1, 2, 6, 11, 11, 13, 18, 5, 21, 11]}, "mean_frequency_cm-1": 144, "mean_frequency_by_element_cm-1": {"Hf": 122, "Pd": 158, "Ga": 159, "Sb": 148}, "debye_temperature_of_the_mean_frequency_K": 277, "widest_gap_cm-1": 0, "zero_point_energy_meV_per_atom": 26.9, "vibrational_free_energy_meV_per_atom": {"50 K": 26, "100 K": 22, "200 K": 1, "298 K": -31, "600 K": -173, "1000 K": -422}, "vibrational_entropy_J_per_K_mol_atoms": {"50 K": 3.6, "100 K": 12.5, "200 K": 26.7, "298 K": 36.0, "600 K": 53.1, "1000 K": 65.7}, "isochoric_heat_capacity_J_per_K_mol_atoms": {"50 K": 8.1, "100 K": 17.5, "200 K": 22.7, "298 K": 23.9, "600 K": 24.7, "1000 K": 24.8}, "isochoric_specific_heat_at_298_K_J_per_g_K": 0.188, "mean_on_site_force_constant_N_per_m": {"Hf": 175, "Pd": 169, "Ga": 108, "Sb": 172}, "rms_displacement_along_one_axis_at_298_K_Å": {"Hf": 0.067, "Pd": 0.07, "Ga": 0.077, "Sb": 0.068}, "rms_displacement_along_one_axis_at_0_K_Å": {"Hf": 0.03, "Pd": 0.034, "Ga": 0.041, "Sb": 0.033}, "rms_displacement_by_axis_at_298_K_Å": {"Hf": {"c": 0.067, "perpendicular to c": 0.068}, "Pd": {"c": 0.07, "perpendicular to c": 0.07}, "Ga": {"c": 0.074, "perpendicular to c": 0.078}, "Sb": {"c": 0.069, "perpendicular to c": 0.067}}}, "structure": {"cell": {"a": 6.235, "c": 12.431}, "sites": [["Hf", "8c", 0, 0, 0.2435], ["Pd", "8d", 0.2469, 0.25, 0.125], ["Ga", "4a", 0, 0, 0], ["Sb", "4b", 0, 0, 0.5]], "relaxed_in": "r²SCAN", "starting_structure": "a calculated one from the Open Quantum Materials Database"}, "ground_state": {"method": "r²SCAN", "program": "dft", "energy_above_hull_meV_per_atom": 0, "magnetic_order": "none"}, "notes_on_the_results": {"notes": ["The zone's boundary is listed only where a wave doubles the cell. The softest mode there has 50% of its kinetic energy on Hf, 28% on Pd and 21% on Sb. Pd moves furthest.", "The spectrum has no gap wider than 6 cm⁻¹."]}, "run_times": {"this_property": ["r²SCAN single point (12 atoms, 256 k-points): 68 s on 4 vCPUs (Intel Xeon).", "r²SCAN single point, 45 runs: from 23 s (12 atoms, 256 k-points) to 4.8 min (24 atoms, 128 k-points) on 16 vCPUs, summing to 67 min.", "r²SCAN DFPT permittivity and Born charges with their ground state (12 atoms, 147 k-points, 9×9×9 k-mesh for the density and further k-points of its own for the field's response): 59 s on 16 vCPUs (AMD EPYC).", "phonopy, phonon spectrum and thermal properties from given force constants (12 atoms): 8 s on 4 vCPUs (Intel Xeon).", "phonopy, phonon density of states from given force constants (12 atoms): 5 s on 4 vCPUs (Intel Xeon).", "phonopy, phonon dispersion from given force constants (12 atoms): 2 s on 4 vCPUs (Intel Xeon).", "Together these used 18 vCPU-hours."]}}